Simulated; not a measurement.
{"formula": "Mg2TiRh4Ge", "space_group": "P4/mmm", "property": "orbital make-up of the electronic states", "method": {"name": "r²SCAN, with Löwdin's projections of the states", "program": "our DFT code", "known_error": "In our tests on 61 crystals, our DFT code and VASP agreed within 0.05 eV on a centre and 1 point on a share nine times in ten, but another choice of orbitals often changes a share by 10 to 60% of itself, and typically moves a centre by 0.1 eV, or by 0.3 for an early metal's d and 0.7 for a metal's p."}, "notes": ["Our DFT code projects the states on free atoms' orbitals, made orthogonal by Löwdin's method, and our own script averages over energy, so counts and shares are approximate.", "A shell's centre is the mean energy of the middle 80% of its filled states, over all its element's atoms, and its marks are the means around their 10% and 90% points. Its count includes its share of the bonds, so a formally empty shell has one too.", "Energies are from the Fermi level, and states are counted down to −12 eV, or −17 for Ti 3d, Ge 4s and Ge 4p. A shell may have gaps between its marks, so its centre is a mean and needn't be a level. Weight in a distant band can pull a mark far out, and the centre too.", "Densities of states are of both spins, and are converged to about 5%, except beside narrow peaks and in dips. Those at the Fermi level are averaged over about 0.1 eV, so beside a steep edge they take in its tail.", "The rest of the states lies in shells that aren't named, such as most elements' outer s, or in no orbital, as between the atoms. Most metals' empty p shells aren't projected on, so their neighbours' counts and shares take in part of that weight."], "structure": {"cell": {"a": 4.282, "c": 6.177}, "sites": [["Mg", "1a", 0, 0, 0], ["Mg", "1d", 0.5, 0.5, 0.5], ["Ti", "1b", 0, 0, 0.5], ["Rh", "4i", 0, 0.5, 0.2458], ["Ge", "1c", 0.5, 0.5, 0]], "relaxed_in": "r²SCAN", "starting_structure": "a calculated one from the Open Quantum Materials Database"}, "values": {"filled_shells": {"Ti 3d": {"electrons_per_atom": 2.7, "centre_eV": -3.03, "lower_mark_eV": -4.8, "upper_mark_eV": -0.8}, "Rh 4d": {"electrons_per_atom": 8.6, "centre_eV": -3.15, "lower_mark_eV": -5.0, "upper_mark_eV": -1.7}, "Ge 4s": {"electrons_per_atom": 1.4, "centre_eV": -10.13, "lower_mark_eV": -10.9, "upper_mark_eV": -5.0}, "Ge 4p": {"electrons_per_atom": 3.0, "centre_eV": -4.67, "lower_mark_eV": -6.5, "upper_mark_eV": -1.6}}, "states_at_the_fermi_level_per_eV_per_atom": 0.26, "mean_states_per_eV_per_atom_in_ranges_from_the_fermi_level": {"−1.5 to 0 eV": 0.29, "−0.3 to 0 eV": 0.21, "0 to 0.3 eV": 0.33, "0 to 1.5 eV": 0.81}, "shares_at_the_fermi_level_percent": {"Rh 4d": 52, "Ti 3d": 25, "Ge 4p": 9, "Ge 4s": 1, "the rest": 13}, "states_at_the_fermi_level_per_eV_per_atom_of_its_element": {"Ti 3d": 0.51, "Rh 4d": 0.27, "Ge 4s": 0.014, "Ge 4p": 0.19}}, "ground_state": {"method": "r²SCAN", "program": "our DFT code", "energy_above_hull_meV_per_atom": 1, "magnetic_order": "none"}, "notes_on_the_results": {"notes": ["Within 1.5 eV of the Fermi level the density of states, per eV and atom and averaged over about 0.1 eV, is highest (1.28) at +1.20 eV. Within 1.5 eV of the Fermi level it is lowest (0.17) at −0.35 eV."]}, "run_times": {"this_property": ["Our DFT code, r²SCAN single point with density of states (8 atoms, 384 k-points, 2,475-point k-mesh for the density of states): 42 s on 4 vCPUs (AMD EPYC)."]}}